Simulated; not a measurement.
{"formula": "NbS2", "space_group": "R3m", "property": "surface energy and band edges", "of": {"face": "(0 0 0 1)", "terminations": ["S, with Nb at 1.56 Å beneath it as cut", "S, with Nb at 1.56 Å beneath it as cut"]}, "method": {"name": "r²SCAN+rVV10 on a slab, with HSE06 for the band edges that are marked so", "program": "dft", "known_error": "Magnets with a gap are untested, and on ten faces of other crystals ionisation energies were on average 0.8 eV too low in r²SCAN and 0.4 eV off in HSE06, and up to 1.7 and 1.1 too low."}, "notes": ["The slab was started in the crystal's magnetic order, and no other was tried at the face.", "Layers, chains or molecules can stay where the learned potential left them, with forces under the limit, so the outer atoms' moves are unsure.", "The moments are sizes, for each element's outermost atoms, however deep those lie. Each is within a sphere whose radius is about 0.4 of its atom's shortest bond, so a change in that bond at the face changes the value by that alone.", "The cut breaks no bond between nearest neighbours.", "The slab's two sides end in the same planes, but their atoms may lie differently, so its energy and stress are their means, and any pair of numbers has one for each.", "The slab's atoms weren't shaken in DFT, so any distortion that orders the orbitals at the face may have been missed. In our tests with a U on six faces whose ions have a choice of orbitals, shaking lowered two surface energies, by 12 and 23%.", "The slab is bare and stoichiometric. A learned potential (PET-OMat) chose its cut and starting positions, from which r²SCAN+rVV10 relaxed it, with its middle held. A reconstruction may have been missed.", "The remaining notes are on the crystal's structure and ground state.", "r²SCAN+rVV10 can choose the wrong magnetic order, or give one to a crystal that really has none."], "caution": "The crystal's structure or ground state is in some doubt; see the notes after the results.", "values": {"mean_surface_energy_J_per_m2": 0.19, "cleavage_energy_meV_per_A2": 23.5, "ionisation_energy_eV": [6.26, 6.4], "electron_affinity_eV": [6.06, 6.2], "ionisation_energy_hse06_eV": [6.44, 6.58], "electron_affinity_hse06_eV": [5.85, 6.0], "mean_tensile_surface_stress_averaged_over_directions_N_per_m": 0.0, "outer_atoms_move_out_from_slab_middle_A": [{"S": 0.0}, {"S": 0.0}], "moment_within_spheres_of_topmost_atoms_μB": [{"Nb": {"least": 0.12, "greatest": 0.44}}, {"Nb": {"least": 0.12, "greatest": 0.44}}], "their_moment_within_spheres_in_the_crystal_μB": [{"Nb": {"least": 0.12, "greatest": 0.43}}, {"Nb": {"least": 0.12, "greatest": 0.43}}]}, "structure": {"cell": {"a": 3.34, "c": 18.384}, "sites": [["Nb", "3a", 0, 0, 0], ["S", "3a", 0, 0, 0.2487], ["S", "3a", 0, 0, 0.4183]], "relaxed_in": "r²SCAN+rVV10", "starting_structure": "a calculated one from the Materials Project", "slab": {"atoms": 36, "thickness_A": 18.4, "surface_cell": {"a": 3.34, "b": 11.58, "gamma": 90.0}}}, "ground_state": {"method": "r²SCAN+rVV10", "program": "dft", "energy_above_hull_meV_per_atom": 0, "magnetic_order": "antiferromagnetic"}, "notes_on_the_results": {"notes": ["The remaining notes are on the crystal's structure and ground state.", "In its magnetic order, a distortion shifts atoms by up to 0.01 Å, which is averaged out in the structure that is given.", "Calculated moments can open a gap as narrow as this crystal's in one that is really a metal, as r²SCAN's do in TaSe₂, though a real gap may also be wider."]}, "run_times": {"this_property": ["The learned potential PET-OMat, first guess at the structure, which DFT may not use (12 atoms): 8 s on 4 vCPUs (AMD EPYC).", "The learned potential PET-OMat, screening and relaxations of candidate slabs (at most 96 atoms, 12 faces): 3.1 min on 16 vCPUs (AMD EPYC).", "r²SCAN+rVV10 single point, 5 runs (spin-polarised): from 46 s (12 atoms, 162 k-points) to 4.3 min (36 atoms, 27 k-points, cell with vacuum) on 16 vCPUs (AMD EPYC), summing to 12 min.", "r²SCAN+rVV10 relaxation in a fixed cell, 2 runs (14 k-points, spin-polarised, cell with vacuum): 2.2 min (24 atoms, 3 steps) and 4.3 min (36 atoms, 2 steps) on 16 vCPUs (AMD EPYC).", "r²SCAN+rVV10 single point with band energies, 2 runs (spin-polarised): 20 s (12 atoms, 96 k-points, bands at 1 k-point) and 6.6 min (36 atoms, 27 k-points, bands at 23 k-points, cell with vacuum) on 16 vCPUs (AMD EPYC).", "r²SCAN+rVV10 single point with band energies (12 atoms, 36 k-points, bands at 1 k-point, spin-polarised): 85 s on 4 vCPUs (Intel Xeon).", "HSE06 single point with band energies, 2 runs (12 atoms, 36 k-points, spin-polarised): 1.9 min (bands at 5 k-points) and 1.9 min (bands at 4 k-points) on 16 vCPUs (AMD EPYC).", "PBEsol+U single point (12 atoms, 15 k-points, spin-polarised): 6 s on 4 vCPUs (AMD EPYC).", "HSE06 single point, 2 runs (spin-polarised): 77 s (12 atoms, 36 k-points) and 26 min (24 atoms, 10 k-points, cell with vacuum) on 16 vCPUs (AMD EPYC).", "HSE06 single point, with its SCF unconverged (24 atoms, 10 k-points, spin-polarised, cell with vacuum): 3.6 min on 16 vCPUs (AMD EPYC).", "Together these used 17 vCPU-hours."]}}